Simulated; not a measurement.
{"formula": "Ca2MgRhO6", "space_group": "C2/m", "property": "band gap and magnetic moments under pressure", "method": {"name": "r²SCAN, from cells of slightly less and more volume with the shape and atoms relaxed, at 0 K", "program": "dft", "known_error": "In our tests of r²SCAN on nine mostly stiff crystals without moments, the gap's dE/d ln V was on average 1.0 eV from the measured one and its dE/dP 7 meV per GPa, though a soft crystal's error per GPa can be many times that, and those tests say nothing of a magnet's slopes."}, "notes": ["The remaining notes are on the crystal's structure and ground state.", "r²SCAN can choose the wrong magnetic order, or give one to a crystal that really has none."], "caution": "The crystal's structure or ground state is in some doubt; see the notes after the results.", "values": {"gap_slope_with_pressure_meV_per_GPa": -10.3, "gap_slope_with_log_volume_eV": 1.45, "least_direct_gap_slope_with_log_volume_eV": 1.08, "log_moment_slope_with_log_volume": 0.23, "hydrostatic_bulk_modulus_GPa": 142}, "structure": {"cell": {"a": 9.363, "b": 5.431, "c": 5.482, "beta": 125.06}, "sites": [["Ca", "4i", 0.2491, 0, 0.7335], ["Mg", "2a", 0, 0, 0], ["Rh", "2d", 0, 0.5, 0.5], ["O", "4i", 0.2602, 0, 0.1663], ["O", "8j", 0.0521, 0.2543, 0.3112]], "relaxed_in": "r²SCAN", "starting_structure": "a calculated one from the Alexandria database"}, "ground_state": {"method": "r²SCAN", "program": "dft", "energy_above_hull_meV_per_atom": 44, "band_gap_eV": 0.31, "magnetic_order": "antiferromagnetic"}, "notes_on_the_results": {"notes": ["With 1% less and more volume (steps of 0.01 in ln V), and the shape and atoms relaxed, in the same magnetic order, the pressure changes by +1.45 and −1.38 GPa, which is a bulk modulus of 142 GPa. Each 1% of volume changes a by 0.32%, b by 0.38% and c by 0.23%, and the angles too.", "The r²SCAN gap changes by −15 meV when squeezed and by +14 meV when stretched, so dE/d ln V is 1.45 eV and dE/dP is −10.3 meV per GPa.", "The least direct gap changes by −11 meV when squeezed and by +11 meV when stretched, so its dE/d ln V is 1.08 eV and its dE/dP is −7.6 meV per GPa.", "The integral of the spin density's size, which is 0.28 μB per atom, changes by −0.23% when squeezed and by +0.22% when stretched, so d ln m/d ln V is 0.23.", "The remaining notes are on the crystal's structure and ground state.", "In its magnetic order, a distortion shifts atoms by up to 0.02 Å, which is averaged out in the structure that is given.", "Without a U, the gap in r²SCAN of a compound with moments on an open d shell can be several times too narrow.", "The ground state leaves out spin–orbit coupling, which is strong on Rh, and can change or remove the moments, and with them the order and any gap."]}, "run_times": {"this_property": ["r²SCAN relaxation in a fixed cell, 9 runs (20 atoms, 180 k-points, spin-polarised): from 15 s (2 steps) to 45 s (4 steps) on 16 vCPUs, summing to 4.1 min.", "r²SCAN single point with band energies, 3 runs (20 atoms, 180 k-points, bands at 96 k-points, spin-polarised): 18 s each on 16 vCPUs (AMD EPYC), summing to 54 s.", "Together these used 79 vCPU-minutes."]}}